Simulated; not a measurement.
{"formula": "Bi2ZnZrO6", "space_group": "R3", "property": "point defect", "of": {"defect": "Zr vacancy"}, "method": {"name": "r²SCAN supercell at one k-point, searched from several starting structures in PBEsol, corrected for its size, and set against HSE06's band edges", "program": "VASP 6.6.1, with our DFT code for the band edges and the permittivity, and pydefect 0.10.1 for the correction"}, "notes": ["Charges from +2 to −4 were calculated, in a supercell of 60 atoms whose images lie 10.0 Å apart. There, at one mean-value k-point, away from Γ, VASP relaxed 49 defect structures with PBEsol, and then, with r²SCAN, the best at each charge that the defect held. A relaxation stops, often at its first step in the second functional, once it is predicted to gain under 4 meV more in the first or 8 meV in the second, and that gain is counted. One that runs out of steps may have up to 50 meV left. The size correction (after Kumagai and Oba) uses a static permittivity of 26 to 39 by axis.", "At a charge of −2 or above, the vacancy's holes can bond the anions around it in many ways. So further starting structures brought those anions together, or moved one towards the empty site. The most promising new structures, if any, were also relaxed in r²SCAN, and count where it finds them clearly lower. A still lower one isn't ruled out.", "The remaining notes are on the crystal's structure and ground state.", "With spin–orbit coupling a gap in r²SCAN is usually too narrow, so it needn't be nearer the real one than the gap without."], "caution": "Some of these results are doubtful; see the notes after them.", "values": {"host_band_gap_eV": 4.26, "stable_charges": [1, 0, -4], "further_charges_may_be_stable": true, "transition_levels": [{"charges": "+1/0", "above_valence_band_eV": 1.04, "below_conduction_band_eV": 3.22}, {"charges": "0/-4", "above_valence_band_eV": 1.28, "below_conduction_band_eV": 2.98}], "formation_energy_with_fermi_level_at_valence_band_top_eV": {"+1": 2.66, "0": 3.71, "-1": 5.15, "-4": 8.84}, "formation_energy_with_fermi_level_in_mid_gap_eV": 0.32, "growth_for_these_energies": {"favours_the_defect": "most", "chemical_potentials_from_elements_at_0_K_eV": {"Zr": -9.03}, "in_equilibrium_with": ["the phases into which the crystal would decompose, in its place", "O₂ gas at 1000 K and 1 bar", "solid ZrO₂ from the Materials Project"]}, "opposite_growth": {"chemical_potentials_from_elements_at_0_K_eV": {"Zr": -6.95}, "in_equilibrium_with": ["the phases into which the crystal would decompose, in its place", "elemental Bi", "solid Bi₂O₃ from the Materials Project", "solid ZrO₂ from the Materials Project"], "adds_to_formation_energy_eV": 2.08}, "unpaired_electrons": {"+1": 1, "0": 2, "-4": 0}, "capture_of_a_carrier": {"charge_before": 0, "captures": "electron", "zero_phonon_line_eV": 2.82, "relaxation_energy_eV": 0.91, "mean_phonon_energy_meV": 98, "huang_rhys_factor": null, "classical_barrier_to_nonradiative_capture_eV": 1.0, "emission_peak_if_radiative_eV": 1.91, "emission_width_at_300_K_eV": 0.72}}, "structure": {"cell": {"a": 5.761, "c": 14.417}, "sites": [["Bi", "3a", 0, 0, 0], ["Bi", "3a", 0, 0, 0.4999], ["Zn", "3a", 0, 0, 0.2215], ["Zr", "3a", 0, 0, 0.7154], ["O", "9b", 0.0991, 0.3549, 0.7763], ["O", "9b", 0.0974, 0.7345, 0.2766]], "relaxed_in": "r²SCAN", "starting_structure": "a calculated one from the Alexandria database"}, "ground_state": {"method": "r²SCAN", "program": "our DFT code", "energy_above_hull_meV_per_atom": 74, "magnetic_order": "none"}, "notes_on_the_results": {"notes": ["Aligned by the mean electrostatic potential, HSE06's valence-band top lies 0.63 eV below r²SCAN's, and its conduction-band bottom 0.19 eV above r²SCAN's, whose gap is 3.45 eV with the supercell's settings. These values leave out spin–orbit coupling, which narrows the ground state's gap by 0.44 eV. Unless it is said below, a deep level stays put while those edges move, so its depth changes by that edge's shift.", "The level (0/−4) is where those two charges cross, but the charge −2 may be stable between them, since a further hole may well be held like the one before it, but this method can't show by how much. The charge of 0 may not be stable at all, since the state at a charge of −2 may lie lower.", "At a charge of −4, its 6 nearest O (at first 2.03 to 2.20 Å away) move by up to 0.2 Å outwards. At a charge of 0, with two unpaired electrons and 84% of the atoms' spin on two O, one O atom nearby moves 1.5 Å, and then has 1 O at 1.25 Å. At a charge of +1, with one unpaired electron and 88% of the atoms' spin on three O, one O atom nearby moves 1.9 Å, into the empty site, and then has 2 O at 1.35 to 1.37 Å.", "These energies put the crystal 74 meV per atom above its competing phases of other formulas, so it is taken as level with them, which narrows the chemical potentials' range or fixes them.", "At a charge of 0 the defect can capture an electron from the conduction-band bottom, which frees 2.82 eV. The atoms then move, by 4.7 amu^½ Å in mass-weighted distance, and give 0.91 eV to phonons, so the emission peaks at 1.91 eV. Of that relaxation, 0.33 eV is the correction for the cell's size, mostly for the ions' polarisation beyond it. The motion and its forces are only those within the cell. By the forces that set off that motion, the phonons' mean energy is 98 meV, and so the Huang–Rhys factor is 9.3. That makes the band 0.70 eV wide at half its height in the cold, and 0.72 eV at 300 K. The two states' parabolas cross 1.00 eV up, which is the classical barrier to capture without light. Any error in HSE06's gap passes into these energies. This capture is at the level (0/−1), 1.44 eV above the valence-band top and 2.82 eV below the conduction-band bottom. That isn't among the levels above, since the state at a charge of −1 misses being stable by 0.16 eV where it comes nearest. In that state, with one unpaired electron and 85% of the atoms' spin on two O, one O atom nearby moves 1.7 Å, and then has 1 O at 1.34 Å. Stiff modes rule the phonons' mean energy, and far softer ones the atoms' motion, so that Huang–Rhys factor can't be trusted. The electron is taken from its band's edge, though by this method it first traps itself in this crystal, by 0.66 eV, which would lower the zero-phonon line by as much. In our tests in GaN, this method's emission peaks were 0.15 to 0.9 eV too low.", "These further numbers aren't settled. A state at a charge of +2 isn't counted, since this method can't put a further, loosely held hole on the same footing as the trapped first one. If it is counted, then by r²SCAN's own states, at +2, +1, 0, −1, −2 and −4, without the trapped one, (+2/+1) lies 0.75 eV above the valence-band top, and (0/−4) lies 1.28 eV above the valence-band top.", "With the Fermi level at the valence-band top, Zn on Zr's site and a distant vacancy of Zn together cost 5.4 eV less, so there this vacancy may turn into such a pair.", "With the Fermi level at the valence-band top, the formation energy is 8.16 eV at a charge of −3. By these runs that charge is never stable.", "O₂ is taken as no richer than at 1000 K and 1 bar, and all else is at 0 K. With the Fermi level less than 2.05 eV below the conduction-band bottom its energy is below zero, so it would form until it had pushed the Fermi level back. No growth is in equilibrium with so unstable a crystal. Its own atoms' chemical potentials are on average 0.07 eV higher than those that are used, and one element's may be many times that, which would shift the formation energies, but not the levels.", "The size correction reaches 2.0 eV, so the energy at a charge of −4 is less sure. Each charge's spin was chosen at a k-point that splits degenerate levels, and in PBEsol unless another came close there, so a higher one may be the true one. Only the nearest neighbours are listed, so longer bonds may be left out. In such a compound of Bi, HSE06's gap may be too wide as well as too narrow, and the levels' depths err with it. The edges' error also passes into the formation energies of charged states, and of those with a shallow or localised carrier.", "The remaining notes are on the crystal's structure and ground state.", "Without spin–orbit coupling, a wide gap in r²SCAN of an oxide of Bi is typically within about 10% of the measured edge of absorption."], "on_the_method": {"known_error": "This sort of defect wasn't checked systematically, but donors' levels deeper than 0.1 eV were 0.4 eV from measured ones on average, and anion vacancies' 0.6 eV; formation energies were 0.5 eV off for Schottky and Frenkel pairs, nearly all in halides, and a like calculation of neutral oxygen vacancies was 0.8 eV off."}}, "run_times": {"this_property": ["Our DFT code, r²SCAN single point (10 atoms, 4×4×4 k-mesh): 6 s on 4 vCPUs (AMD EPYC).", "Our DFT code, HSE06 single point with band energies (10 atoms, 50 k-points, bands at 2 k-points): 28 s on 16 vCPUs (Intel Xeon).", "Our DFT code, r²SCAN single point with band energies (10 atoms, 5×5×5 k-mesh, bands at 4 k-points): 9 s on 4 vCPUs (AMD EPYC).", "Our DFT code, r²SCAN DFPT Γ-point phonons, permittivity and Born charges with their ground state (10 atoms, 4×4×4 k-mesh, further k-points of its own for the field's response): 21 s on 16 vCPUs (AMD EPYC).", "pydefect, finite-size charge corrections, 51 runs: 2 to 5 s each on 4 vCPUs, summing to 2.2 min.", "Its runs, timed or not, include those on the perfect crystal, and any on an element, but not those behind its hull of competing phases."]}}